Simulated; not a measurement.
{"formula": "La3AgSiS7", "space_group": "P6_3", "property": "point defect", "of": {"defect": "Ag vacancy"}, "method": {"name": "HSE06 supercell at one k-point, with the atoms held where r²SCAN left them after a search in PBEsol, and corrected for its size", "program": "VASP 6.6.1, with our DFT code for the band gap and the permittivities, and pydefect 0.10.1 for the correction"}, "notes": ["Charges from +3 to −1 were calculated, in a supercell of 48 atoms whose images lie 10.5 Å apart. There, at one mean-value k-point, away from Γ, VASP relaxed 17 defect structures with PBEsol, and then, with r²SCAN, the best at each charge that the defect held. A relaxation stops, often at its first step in the second functional, once it is predicted to gain under 4 meV more in the first or 8 meV in the second, and that gain is counted. One that runs out of steps may have up to 50 meV left. The size correction (after Kumagai and Oba) uses a static permittivity of 14.9 to 15.6 by axis.", "VASP then ran HSE06 on six of the defect's structures and on the perfect cell, with the atoms held. Those are the states that were stable in r²SCAN or might become so, and the hybrid hasn't tested any other charge. The valence-band top is the perfect cell's highest level, moved by r²SCAN's step from its k-point to the true top, and the gap of 2.8 eV is HSE06's by our DFT code.", "Each charge's spin was chosen at a k-point that splits degenerate levels, and in PBEsol unless another came close there, so a higher one may be the true one. Only the nearest neighbours are listed, so longer bonds may be left out.", "The remaining notes are on the crystal's structure and ground state.", "r²SCAN puts Cu's and Ag's filled d levels too high, so such a compound's gap is typically 0.6 to 1.1 eV too narrow, and can close."], "caution": "Some of these results are doubtful; see the notes after them.", "values": {"host_band_gap_eV": 2.8, "stable_charges": [1, 0, -1], "transition_levels": [{"charges": "+1/0", "above_valence_band_eV": 0.45, "below_conduction_band_eV": 2.35}, {"charges": "0/-1", "above_valence_band_eV": 0.73, "below_conduction_band_eV": 2.07}]}, "structure": {"cell": {"a": 10.497, "c": 5.817}, "sites": [["Ag", "2a", 0, 0, 0], ["La", "6c", 0.121, 0.3596, 0.0363], ["Si", "2b", "1/3", "2/3", 0.6251], ["S", "2b", "1/3", "2/3", 0.2638], ["S", "6c", 0.0868, 0.2637, 0.5243], ["S", "6c", 0.1194, 0.5935, 0.7659]], "relaxed_in": "r²SCAN", "starting_structure": "a measured one from the Crystallography Open Database"}, "ground_state": {"method": "r²SCAN", "program": "our DFT code", "energy_above_hull_meV_per_atom": 0, "magnetic_order": "none"}, "notes_on_the_results": {"notes": ["As the Fermi level rises through the gap, the defect's charge goes from +1 to 0, then −1. (+1/0) lies 0.45 eV above the valence-band top and 2.35 eV below the conduction-band bottom. (0/−1) lies 0.73 eV above the valence-band top and 2.07 eV below the conduction-band bottom.", "Counting from the valence-band top, the study from r²SCAN's energies, in the same gap, has (+2/+1) at 0.16 eV; (+1/0) at 0.57 eV; (0/−1) at 0.86 eV.", "At a charge of −1, its 3 nearest S (at first 2.45 Å away) move about 0.1 Å inwards, and its 2 nearest Ag (at first 2.91 Å away) move about 0.1 Å inwards. At a charge of 0, with one unpaired electron and 62% of the atoms' spin on one Ag and two S, one Ag atom nearby moves 1.3 Å, to lie between two empty sites, and then has 6 S at 2.57 to 2.79 Å. At a charge of +1, with two unpaired electrons and 88% of the atoms' spin on one Ag and six S, one Ag atom nearby moves 1.3 Å, to lie between two empty sites, and then has 6 S at 2.62 to 2.68 Å.", "Much of the conduction-band bottom lies on La, whose 4f levels r²SCAN misplaces, so the defect's levels are less sure than usual.", "In r²SCAN another spin lay about as low at a charge of +2. The hybrid wasn't run with that spin, so such a charge may be more stable than it seems here.", "HSE06 often makes so wide a gap too narrow, by a few tenths of an eV or, in the widest, by over 2 eV, so levels may lie further from one edge or both than is given, and one just inside the true gap may be missed."], "on_the_method": {"known_error": "This sort of defect wasn't checked systematically, but donors' levels deeper than 0.1 eV were 0.3 eV from measured ones on average, and anion vacancies' 0.5 eV."}}, "run_times": {"this_property": ["Our DFT code, r²SCAN single point (24 atoms, 36 k-points): 22 s on 4 vCPUs (AMD EPYC).", "Our DFT code, HSE06 single point with band energies (24 atoms, 36 k-points, bands at 2 k-points): 3.0 min on 32 vCPUs (AMD EPYC).", "Our DFT code, r²SCAN single point with band energies (24 atoms, 45 k-points, bands at 4 k-points): 31 s on 4 vCPUs (AMD EPYC).", "Our DFT code, r²SCAN DFPT Γ-point phonons, permittivity and Born charges with their ground state (24 atoms, 45 k-points, further k-points of its own for the field's response): 2.6 min on 16 vCPUs (AMD EPYC).", "pydefect, finite-size charge corrections, 26 runs: 2 to 4 s each on 4 vCPUs, summing to 63 s.", "Its runs, timed or not, include those on the perfect crystal, and the semilocal search for the defect's structures."]}}